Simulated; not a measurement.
{"film": "amorphous In–Ga–Zn oxide (In:Ga:Zn = 2:3:1)", "defect": "one added H", "method": "Plane-wave PAW DFT in VASP 6.6.1, with the potentials In_d, Ga_d_GW, Zn, O and H, at 450 eV, in a periodic amorphous cell of about 72 metal atoms, made self-consistent at the one k-point (¼, ¼, ¼). Each run begins with a rough one in PBEsol, which in a charged cell gives a BRMIX warning, as it starts from neutral atoms. Every run is a single point at a structure that r²SCAN relaxed in our DFT code, in a cell that a learned potential had quenched. A defect's structure is a minimum from a search about one site. It needn't be the lowest there, nor its charge the stable one. The cell has one defect for about 100 O, and a uniform background cancels any charge. Its O are matched to the perfect film's by the least movement, which also names any vacant site, and a distance from the defect is from the nearest of that site and its H. r²SCAN and LAK are meta-GGAs, and HSE06 is a screened hybrid. A quadrupole coupling, as NMR sees it, is C_Q = eQV_zz/h, where V_zz is the largest principal value in size of the electric field gradient at the nucleus, with the atoms at rest and no spin. η is that tensor's asymmetry, from 0 to 1, and near 1 the sign of C_Q means little. Q is 2.85783 for ²H, −25.58 for ¹⁷O, 772 for ¹¹⁵In, 107 for ⁷¹Ga and 122 for ⁶⁷Zn, in mb (Pyykkö, Mol. Phys. 116, 1328, 2018), the last good to 8%. The cores are frozen, so their polarisation is left out. The atoms described are any H, any hydroxyl's O, the nearest metal to any H on metal and, where electrons are trapped, the nearby metal or pair of metals whose spheres gain most s electrons in r²SCAN. Beside an H, those must also match the metals that hold the electrons in our DFT code. If that leaves no O or no metal, the most changed one is added, which is that within 4 Å whose 1s level the defect moves most, up or down. In, Ga and Zn count as bonded to O within 2.65, 2.35 and 2.5 Å, and to H within 2.45, 2.2 and 2.25, and H to O within 1.3.", "film's_making": "The film is modelled by 8 cubic, periodic and stoichiometric cells of 174 atoms, with no surface and no hydrogen of their own. A learned potential cooled each from a melt, at 10 K/ps from 1,900 to 700 K, at no pressure. r²SCAN relaxed the cells to zero pressure, though a cube keeps a shear stress of about 1 GPa, and aged them: it put a vacancy (neutral, and +2) or a proton at each O, or a hydride beside each metal atom, relaxed, undid that and relaxed again, and kept any form that was over 0.04 eV lower with no O–O or metal–metal bond. A wider search can still find lower ones. A sputtered or ALD film isn't made so, and its structure may differ.", "known_errors": "Against PySCF's r²SCAN with all electrons in 11 small molecules, the gradients at In, Ga and Zn were on average 10 to 12% too small with the usual potentials, and 2 to 4% with semicore ones, which free the next s and p shells. With either they were about 4% too small at O, and 3% too large at H. In four cells of amorphous InGaZnO₄, semicore potentials raised In's by 10%, Ga's by 9% and Zn's by 4%. No value here is corrected for that. In five defects' cells with the usual potentials, a cutoff of 600 eV or four k-points moved an element's in r²SCAN by under 1% on average. No larger cell was tried, and no second code has repeated a film.", "lab_check": "Against seven measured couplings of Zn, Ga and O in crystalline oxides and hydroxides, r²SCAN's median miss was 20%, which misses our bar of 15%, LAK's 20% and HSE06's 18%. r²SCAN's were 20 to 26% too small at three Ga, 43% at the one Zn, and up to 17% too large at three O. With semicore potentials, which we tried afterwards, its median miss was 18%. We found none at In or H, or in a film.", "series": "Quadrupole couplings: added H atoms in amorphous In–Ga–Zn oxide (In:Ga:Zn = 2:3:1)", "cell": {"name": "cell 5, site 104", "atoms_with_no_defect": "In24 Ga36 Zn12 O102", "side_Å": 12.95, "film's_density_g/cm³": 5.81}, "charge": "+1", "hydrogen_is": "a hydroxyl", "atoms_within_4_Å_of_the_defect_or_described_below,_by_their_numbers_in_this_cell,_xyz_in_Å": "H 174: 0.00 0.00 0.00; O 120: -0.01 -0.96 0.22; O 87: -0.44 1.74 -0.28; Ga 45: -0.44 -1.05 2.27; Zn 67: -0.15 -1.70 -1.98; O 147: -2.10 -0.15 1.72; O 104: 0.29 0.82 2.66; Zn 64: 0.48 1.55 -2.34; In 1: 2.01 -2.00 0.52; In 6: -1.42 1.91 1.65; O 112: 2.18 1.07 -1.59; O 164: -0.59 -0.06 -2.89; In 18: -2.73 -1.38 0.04; O 126: 1.75 -2.12 -1.60; O 109: 2.95 -0.20 1.31; Ga 48: 2.10 1.13 2.30; O 173: 1.06 -2.15 2.41; In 7: 1.06 3.36 0.12; O 75: -3.19 -0.10 -1.53; O 97: -1.72 -2.84 -1.35; O 110: -1.82 -2.74 1.55; Ga 34: -1.62 3.05 -1.19; In 3: 2.94 -0.65 -2.54; O 158: -2.79 2.81 0.27; Ga 40: -2.44 0.43 -3.10; O 96: 2.43 2.76 1.52", "nuclei": [{"nucleus": "²H of atom 174", "is": "a hydroxyl's H", "neighbours_(and_how_many_O_each_metal_has)": "nearest O at 0.989 and 1.82 Å; its O has Ga at 2.10 Å (6 O), In at 2.29 Å (6 O), Zn at 2.32 Å (5 O)", "C_Q_MHz": {"r²SCAN": 0.224, "LAK": 0.223, "HSE06": 0.225}, "η": {"r²SCAN": 0.05, "LAK": 0.06, "HSE06": 0.05}}, {"nucleus": "¹⁷O of atom 120", "is": "a hydroxyl's O", "neighbours_(and_how_many_O_each_metal_has)": "Ga at 2.10 Å (6 O), In at 2.29 Å (6 O), Zn at 2.32 Å (5 O); H at 0.989 Å", "from_the_defect_Å": 0.99, "in_the_perfect_film": "Ga at 1.94 Å (5 O), Zn at 1.99 Å (4 O), In at 2.15 Å (6 O)", "moved_from_there_Å": 0.38, "in_the_perfect_film_in_r²SCAN": {"C_Q_MHz": 4.06, "η": 0.61}, "C_Q_MHz": {"r²SCAN": -5.02, "LAK": -5.31, "HSE06": -5.03}, "η": {"r²SCAN": 0.35, "LAK": 0.31, "HSE06": 0.34}}, {"nucleus": "¹¹⁵In of atom 1", "is": "the most changed metal within 4 Å", "neighbours": "O at 2.12, 2.14, 2.15, 2.19, 2.29 and 2.45 Å; nearest metal Ga at 3.16 Å", "from_the_defect_Å": 2.88, "in_the_perfect_film": "O at 2.14, 2.15, 2.15, 2.17, 2.23 and 2.43 Å; nearest metal Ga at 3.04 Å", "moved_from_there_Å": 0.09, "in_the_perfect_film_in_r²SCAN": {"C_Q_MHz": 214, "η": 0.22}, "C_Q_MHz": {"r²SCAN": -176, "LAK": -176, "HSE06": -185}, "η": {"r²SCAN": 0.78, "LAK": 0.78, "HSE06": 0.78}}], "other_atoms_within_4_Å": {"columns": "the atom (and its neighbours), its distance from the defect in Å, C_Q in MHz in the perfect film in r²SCAN, the same here in r²SCAN, LAK and HSE06, and η here in r²SCAN", "rows": ["O 87 (In2GaZn) 1.82 -2.12 -1.82 -1.77 -1.83 0.66", "Ga 45 (6 O, was 5 O) 2.54 23.9 -23.3 -23.7 -24.2 0.65", "Zn 67 (5 O, was 4 O) 2.61 17.0 21.3 21.9 21.9 0.36", "O 147 (In3Ga) 2.72 0.89 0.70 0.64 0.74 0.67", "O 104 (In2Ga2) 2.79 2.69 2.78 2.65 -2.87 0.98", "Zn 64 (5 O) 2.84 -10.6 -13.2 -13.3 -13.5 0.84", "In 6 (6 O) 2.90 -135 -121 -119 -129 0.66", "O 112 (InGaZn) 2.90 4.22 4.05 3.77 4.24 0.42", "O 164 (InGaZn2) 2.95 -2.24 -2.18 -2.11 -2.21 0.44", "In 18 (6 O) 3.06 271 258 257 270 0.81", "O 126 (In3Zn) 3.18 0.91 1.13 1.07 1.19 0.84", "O 109 (InGa2) 3.24 5.93 5.88 5.47 6.13 0.18", "Ga 48 (4 O) 3.32 -4.7 -1.4 -1.5 -1.6 0.84", "O 173 (In2Ga) 3.40 5.26 5.60 5.21 5.88 0.40", "In 7 (6 O) 3.53 -257 -274 -272 -289 0.83", "O 75 (InGaZn) 3.54 5.36 5.33 4.85 5.61 0.66", "O 97 (In2GaZn) 3.58 -2.61 -2.23 -2.09 -2.37 0.62", "O 110 (In2GaZn, was In2Zn) 3.63 0.90 -1.31 -1.26 -1.31 0.90", "Ga 34 (5 O) 3.65 9.0 -10.9 -10.9 -11.2 0.26", "In 3 (5 O) 3.94 182 213 210 229 0.79", "O 158 (InGa2) 3.97 4.90 4.98 4.71 5.17 0.38", "Ga 40 (5 O) 3.97 18.4 17.7 17.9 18.4 0.91", "O 96 (InGaZn, was InGaZn2) 3.98 3.22 4.88 4.58 5.06 0.48"]}, "run_times": ["r²SCAN ground state, with core levels and field gradients, in VASP, 2 runs (174 to 175 atoms): 633 to 768 s each on 16 vCPUs (Intel Xeon).", "LAK ground state, with core levels and field gradients, in VASP (175 atoms): 819 s on 16 vCPUs (AMD EPYC).", "HSE06 ground state, with core levels and field gradients, in VASP (175 atoms): 4,205 s on 16 vCPUs (AMD EPYC)."]}